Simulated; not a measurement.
{"formula": "Cs4RbAg3F12", "space_group": "I4/mmm", "property": "magnetic ordering temperature, exchange couplings and magnons", "method": {"name": "r²SCAN linear response, with a classical Monte Carlo", "program": "The DFT code and UppASD 6.0.2"}, "notes": ["These values belong to the calculated collinear order, which may well not be the real one, and another order would have others.", "The spins are turned slightly, with all the electrons free to relax, and the energy is mapped on E = −Σ J e·e over pairs of unit vectors, so a positive J favours parallel spins.", "In a ferrimagnet the Curie–Weiss temperature describes only the susceptibility far above the transition, and says little about the transition itself.", "The Curie–Weiss temperature is much rougher than an ordering temperature, and can have the wrong sign where couplings compete.", "A coupling's neighbours are the number of such pairs that an atom of its first site has, on average.", "An element's sites are numbered as they come in the structure.", "The remaining notes are on the crystal's structure and ground state.", "Without a U, r²SCAN can turn an insulating oxide or halide with moments into a metal.", "r²SCAN can give a metal moments that are too large, or that the real one lacks, and can choose the wrong order."], "caution": "The crystal's structure or ground state is in some doubt; see the notes after the results.", "values": {"curie_temperature_K": 132, "mean_field_temperature_K": 231, "curie_weiss_temperature_K": 71, "model_keeps_the_order": true, "magnon_bandwidth_meV": 183, "mean_spins_with_what_they_induce_μB": {"Ag2": 1.31, "Ag1": 0.62}, "chief_couplings": [{"pair": "Ag2–Ag1", "distance_Å": 4.57, "neighbours": 2, "spins": "opposed", "J_meV": -12.8}, {"pair": "Ag2–Ag1", "distance_Å": 6.46, "neighbours": 4, "spins": "opposed", "J_meV": 0.8}, {"pair": "Ag2–Ag2", "distance_Å": 4.57, "neighbours": 2, "spins": "parallel", "J_meV": 23.0}, {"pair": "Ag2–Ag2", "distance_Å": 6.46, "neighbours": 4, "spins": "parallel", "J_meV": 0.6}, {"pair": "Ag2–Ag2", "distance_Å": 9.13, "neighbours": 2, "spins": "parallel", "J_meV": -3.2}, {"pair": "Ag2–Ag2", "distance_Å": 9.13, "neighbours": 4, "spins": "parallel", "J_meV": -0.4}, {"pair": "Ag2–Ag2", "distance_Å": 13.7, "neighbours": 2, "spins": "parallel", "J_meV": -2.7}, {"pair": "Ag2–Ag2", "distance_Å": 13.7, "neighbours": 8, "spins": "parallel", "J_meV": 0.0}]}, "structure": {"cell": {"a": 9.131, "c": 9.142}, "sites": [["Cs", "8f", 0.25, 0.25, 0.25], ["Rb", "2a", 0, 0, 0], ["Ag", "2b", 0, 0, 0.5], ["Ag", "4c", 0, 0.5, 0], ["F", "4d", 0, 0.5, 0.25], ["F", "4e", 0, 0, 0.2824], ["F", "8i", 0.2782, 0, 0], ["F", "8j", 0.2388, 0.5, 0]], "relaxed_in": "r²SCAN", "starting_structure": "a calculated one from the Alexandria database"}, "ground_state": {"method": "r²SCAN", "program": "dft", "energy_above_hull_meV_per_atom": 13, "magnetic_order": "ferrimagnetic", "kind_of_order_is_decided_in_this_method": false}, "notes_on_the_results": {"notes": ["In this calculation it is an insulator, with a gap of 0.16 eV. That is judged on a k-mesh, between whose points so narrow a gap may close. The moments on F1 (0.16 μB) and F3 (0.13 μB) count as induced, and not as spins. Induced moments are by Hirshfeld's partitioning. Divalent silver is like divalent copper, for which KCuF₃ came out over four times too warm, and it has hardly been tested here.", "All of one atom's couplings add up to: Ag2 +65.1, Ag1 +46.2 meV. In such a sum each counts as positive where it favours this order. The model fades them out between 7 and 14 Å, and each sum is of the faded ones, though the chief couplings are given whole. In the model, parallel spins lie 31 meV per spin above this order, with the structure held.", "In the model this order is stable against every small turn, so no spiral, canting or other order lies lower. But the DFT code, with all the couplings that its k-mesh gives and none faded out, warned that the order is unstable. So it is doubtful that the order holds, though the model keeps it.", "The magnons are from linear spin-wave theory without anisotropy, and the stiffness D of ħω = Dq² is 480 meV Å². That is an exchange stiffness A of 1.0 pJ/m. But the long waves depend too much on distant couplings for that to be given as a value. The highest magnons lie above this calculation's gap of about 0.16 eV, though the theory assumes that they lie far below the electrons' own excitations. So their bandwidth may be far too high.", "The response is on a k-mesh of 125 points, with a smearing of 0.05 eV. The DFT code warned that this smearing is too wide for a gap on that mesh, so the couplings may be far from those at 0 K.", "The remaining notes are on the crystal's structure and ground state.", "The ground state's band gap isn't given, since it didn't pass our checks.", "The crystal's relaxation began in space group Im-3m with 20 atoms in the primitive cell, and didn't keep that symmetry.", "The magnetic order is undecided, since the lowest states are too close to rank with confidence.", "Against the structure on which the magnetic orders were first compared, the lowest one's relaxation shifts atoms by up to 0.10 Å."]}, "run_times": {"this_property": ["r²SCAN single point (20 atoms, 45 k-points, spin-polarised, light settings): 18 s on 4 vCPUs (Intel Xeon).", "r²SCAN single point with exchange couplings (20 atoms, 5×5×5 k-mesh, spin-polarised): 1.8 min on 16 vCPUs (Intel Xeon).", "UppASD, classical Heisenberg Monte Carlo temperature scan with the model's ground state and spin waves (3 spins and 135 couplings per cell, supercells of some thousands of spins): 89 s on 2 vCPUs (AMD EPYC).", "Together these used 32 vCPU-minutes."]}}